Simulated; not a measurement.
{"formula": "Ba2Ni(OH)6", "space_group": "P2_1/c", "property": "altermagnetism and spin splitting", "method": {"name": "r²SCAN+U (U = 2.4 eV on Ni)", "program": "dft", "known_error": "Its classing of a given order agreed with a second analysis for all 137 antiferromagnets in our tests, and r²SCAN overstated the largest splitting by 40% in the one metal that we set against photoemission (Yang et al., arXiv:2405.12575)."}, "notes": ["These values belong to the calculated collinear order, which may well not be the real one, and another order would have others.", "A mean splitting is over a k-mesh with points where symmetry allows no splitting, which in our tests made it typically 5% too low, and can hide most of a small one.", "The remaining notes are on the crystal's structure and ground state.", "In our tests on oxides of divalent Mn or Ni, the gap in r²SCAN with a U was mostly too narrow, by up to 1.8 eV.", "r²SCAN+U can choose the wrong magnetic order, or give one to a crystal that really has none."], "caution": "Some of these results are doubtful; see the notes after them.", "values": {"is_altermagnet": true, "largest_spin_moment_within_a_sphere_μB": 1.71, "wave_type": "d", "mean_splitting_in_the_top_1_eV_of_filled_states_eV": 0.01, "mean_splitting_in_the_bottom_1_eV_of_empty_states_eV": 0.02, "largest_splitting_in_those_filled_states_eV": 0.074, "is_clearly_below_other_sorts_of_order": false, "best_other_order_less_best_altermagnet_meV_per_magnetic_atom": 0.3}, "structure": {"cell": {"a": 5.983, "b": 6.26, "c": 10.329, "beta": 125.08}, "sites": [["Ba", "4e", 0.2686, 0.0636, 0.7473], ["Ni", "2a", 0, 0, 0], ["O", "4e", 0.1636, 0.0118, 0.2414], ["O", "4e", 0.2187, 0.7267, 0.0357], ["O", "4e", 0.3415, 0.2056, 0.042], ["H", "4e", 0.2675, 0.1762, 0.4684], ["H", "4e", 0.3194, 0.5801, 0.8075], ["H", "4e", 0.3054, 0.7224, 0.9807]], "relaxed_in": "r²SCAN+U (U = 2.4 eV on Ni)", "starting_structure": "a measured one from the Crystallography Open Database"}, "ground_state": {"method": "r²SCAN+U", "program": "dft", "energy_above_hull_meV_per_atom": 0, "magnetic_order": "antiferromagnetic"}, "notes_on_the_results": {"notes": ["In the calculated order, spins are parallel out to 5.98 Å, and opposed in all of the Ni–Ni pairs at 6.04 Å and in all at 6.06 Å. The real crystal's pattern can be another.", "It is an altermagnet, of d-wave type. No translation or inversion takes one spin's atoms to the other's, but a twofold screw rotation does. So the two spins' bands are split, with a sign that changes across two surfaces through Γ. Of the orders that were searched, the best that isn't an altermagnet lies within 0.5 meV per Ni of it, which is too close to rank. That compares the best order of each sort on the structure and k-points of the search's rougher runs, and so leaves out what each gains by relaxing. An order that alternates from cell to cell is no altermagnet. For each of the 7 distinct ways to double the cell, the one that is most like this order was also run, with no atom moved from this order's own relaxed structure. The lowest of those, which alternates across the (110) planes, lies within 0.5 meV per Ni of it, which is too close to rank. The energy that is given for the best other order counts the lowest of the doubled cells too.", "The splittings leave out spin–orbit coupling, and are between each band and the same band of the other spin at its k-point. The largest splitting found in the top 1 eV of the filled states is 0.074 eV, between −1.05 and −0.97 eV from the valence top, at a point near k = (0.25, 0.3, −0.08). Bands are paired in order of energy, which understates a splitting where they cross. Here k is in the reciprocal axes of the conventional cell."]}, "run_times": {"this_property": ["r²SCAN+U single point, 8 runs (spin-polarised): from 17 s (30 atoms, 64 k-points) to 37 s (60 atoms, 32 k-points) on 16 vCPUs (AMD EPYC), summing to 3.9 min."]}}